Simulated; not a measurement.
{"formula": "La2MgRhO6", "space_group": "P2_1/c", "property": "infrared spectrum", "method": {"name": "PBEsol+U (U = 3.5 eV on Rh), from the harmonic vibrations at Γ and the Born charges", "program": "dft", "known_error": "In our tests of r²SCAN on 200 measured infrared and Raman lines of 41 crystals, half of the frequencies were within 1.6% and nine in ten within 7%, soft ones worst, but no intensity was compared with a measurement; none of those tests was on a magnet or was in PBEsol+U."}, "notes": ["By symmetry, the optical modes are 12Ag + 12Bg, seen in Raman spectra alone; and 17Au + 16Bu, seen in infrared spectra alone.", "Only a few kinds of bond are examined in naming a mode's motion, so it may also stretch others.", "The lines are at their harmonic, transverse frequencies. Stability away from Γ wasn't calculated. Intensities are areas, averaged over directions and for a mole of the formula as it's written. A relative one has the largest as 100, and is null where symmetry forbids the line. Brackets give the direction of the field that is absorbed. Only the main shares of the kinetic energy are given.", "The remaining notes are on the crystal's structure and ground state.", "r²SCAN can choose the wrong magnetic order, or give one to a crystal that really has none."], "caution": "Some of these results are doubtful; see the notes after them.", "structure": {"cell": {"a": 5.583, "b": 5.622, "c": 9.594, "beta": 125.21}, "sites": [["La", "4e", 0.2393, 0.0389, 0.7487], ["Mg", "2a", 0, 0, 0], ["Rh", "2d", 0.5, 0, 0.5], ["O", "4e", 0.1672, 0.2113, 0.4549], ["O", "4e", 0.2532, 0.7176, 0.459], ["O", "4e", 0.3319, 0.0162, 0.2538]], "relaxed_in": "r²SCAN", "starting_structure": "a measured one from the Crystallography Open Database"}, "values": {"infrared_active_lines": 33, "strongest_line_cm-1": 563, "its_intensity_km_per_mol": 1121, "total_intensity_km_per_mol": 8860, "highest_polar_longitudinal_frequency_cm-1": 656, "lines": [{"frequency_cm-1": 80, "symmetry": "Au (∥ b)", "relative_intensity": 0, "raman_active": false, "kinetic_energy": "La 87%"}, {"frequency_cm-1": 90, "symmetry": "Ag", "relative_intensity": null, "raman_active": true, "kinetic_energy": "La 90%"}, {"frequency_cm-1": 97, "symmetry": "Bg", "relative_intensity": null, "raman_active": true, "kinetic_energy": "La 96%"}, {"frequency_cm-1": 122, "symmetry": "Au (∥ b)", "relative_intensity": 2, "raman_active": false, "kinetic_energy": "La 84%"}, {"frequency_cm-1": 125, "symmetry": "Ag", "relative_intensity": null, "raman_active": true, "kinetic_energy": "La 78%, O 22%"}, {"frequency_cm-1": 125, "symmetry": "Bu (⊥ b)", "relative_intensity": 4, "raman_active": false, "kinetic_energy": "La 79%"}, {"frequency_cm-1": 134, "symmetry": "Ag", "relative_intensity": null, "raman_active": true, "kinetic_energy": "La 94%"}, {"frequency_cm-1": 142, "symmetry": "Bg", "relative_intensity": null, "raman_active": true, "kinetic_energy": "La 91%"}, {"frequency_cm-1": 150, "symmetry": "Bg", "relative_intensity": null, "raman_active": true, "kinetic_energy": "La 91%"}, {"frequency_cm-1": 152, "symmetry": "Bu (⊥ b)", "relative_intensity": 46, "raman_active": false, "kinetic_energy": "La 43%, Rh 28%, O 27%"}, {"frequency_cm-1": 159, "symmetry": "Au (∥ b)", "relative_intensity": 16, "raman_active": false, "kinetic_energy": "Rh 47%, O 30%, La 17%"}, {"frequency_cm-1": 160, "symmetry": "Bu (⊥ b)", "relative_intensity": 33, "raman_active": false, "kinetic_energy": "Rh 39%, La 35%, O 20%"}, {"frequency_cm-1": 165, "symmetry": "Bg", "relative_intensity": null, "raman_active": true, "kinetic_energy": "O 93%"}, {"frequency_cm-1": 165, "symmetry": "Bu (⊥ b)", "relative_intensity": 17, "raman_active": false, "kinetic_energy": "Rh 41%, O 30%, La 20%"}, {"frequency_cm-1": 170, "symmetry": "Au (∥ b)", "relative_intensity": 36, "raman_active": false, "kinetic_energy": "La 44%, Rh 28%, O 21%"}, {"frequency_cm-1": 189, "symmetry": "Ag", "relative_intensity": null, "raman_active": true, "kinetic_energy": "O 70%, La 30%"}, {"frequency_cm-1": 196, "symmetry": "Au (∥ b)", "relative_intensity": 0, "raman_active": false, "kinetic_energy": "Rh 76%, O 17%"}, {"frequency_cm-1": 196, "symmetry": "Bg", "relative_intensity": null, "raman_active": true, "kinetic_energy": "O 100%"}, {"frequency_cm-1": 247, "symmetry": "Ag", "relative_intensity": null, "raman_active": true, "kinetic_energy": "O 98%"}, {"frequency_cm-1": 264, "symmetry": "Ag", "relative_intensity": null, "raman_active": true, "kinetic_energy": "O 96%"}, {"frequency_cm-1": 267, "symmetry": "Au (∥ b)", "relative_intensity": 0, "raman_active": false, "kinetic_energy": "O 91%"}, {"frequency_cm-1": 283, "symmetry": "Au (∥ b)", "relative_intensity": 4, "raman_active": false, "kinetic_energy": "O 90%"}, {"frequency_cm-1": 286, "symmetry": "Bu (⊥ b)", "relative_intensity": 4, "raman_active": false, "kinetic_energy": "O 78%, Mg 16%"}, {"frequency_cm-1": 291, "symmetry": "Bu (⊥ b)", "relative_intensity": 15, "raman_active": false, "kinetic_energy": "O 89%"}, {"frequency_cm-1": 301, "symmetry": "Ag", "relative_intensity": null, "raman_active": true, "kinetic_energy": "O 98%"}, {"frequency_cm-1": 301, "symmetry": "Au (∥ b)", "relative_intensity": 27, "raman_active": false, "kinetic_energy": "Mg 54%, O 41%"}, {"frequency_cm-1": 303, "symmetry": "Bg", "relative_intensity": null, "raman_active": true, "kinetic_energy": "O 93%"}, {"frequency_cm-1": 321, "symmetry": "Bu (⊥ b)", "relative_intensity": 48, "raman_active": false, "kinetic_energy": "O 63%, Rh 22%"}, {"frequency_cm-1": 336, "symmetry": "Bg", "relative_intensity": null, "raman_active": true, "kinetic_energy": "O 95%"}, {"frequency_cm-1": 339, "symmetry": "Au (∥ b)", "relative_intensity": 0, "raman_active": false, "kinetic_energy": "Mg 53%, O 37%"}, {"frequency_cm-1": 341, "symmetry": "Bu (⊥ b)", "relative_intensity": 18, "raman_active": false, "kinetic_energy": "Mg 74%", "motion": "stretches Mg–O"}, {"frequency_cm-1": 348, "symmetry": "Au (∥ b)", "relative_intensity": 11, "raman_active": false, "kinetic_energy": "O 45%, Rh 28%, Mg 27%"}, {"frequency_cm-1": 350, "symmetry": "Bu (⊥ b)", "relative_intensity": 34, "raman_active": false, "kinetic_energy": "Mg 68%, O 21%"}, {"frequency_cm-1": 359, "symmetry": "Au (∥ b)", "relative_intensity": 66, "raman_active": false, "kinetic_energy": "Mg 56%, O 41%"}, {"frequency_cm-1": 374, "symmetry": "Bg", "relative_intensity": null, "raman_active": true, "kinetic_energy": "O 99%"}, {"frequency_cm-1": 377, "symmetry": "Ag", "relative_intensity": null, "raman_active": true, "kinetic_energy": "O 100%"}, {"frequency_cm-1": 380, "symmetry": "Au (∥ b)", "relative_intensity": 0, "raman_active": false, "kinetic_energy": "O 69%, Mg 23%"}, {"frequency_cm-1": 392, "symmetry": "Ag", "relative_intensity": null, "raman_active": true, "kinetic_energy": "O 100%"}, {"frequency_cm-1": 393, "symmetry": "Bu (⊥ b)", "relative_intensity": 56, "raman_active": false, "kinetic_energy": "O 64%, Mg 24%"}, {"frequency_cm-1": 394, "symmetry": "Bu (⊥ b)", "relative_intensity": 13, "raman_active": false, "kinetic_energy": "Mg 55%, O 27%", "motion": "stretches Mg–O"}, {"frequency_cm-1": 406, "symmetry": "Bu (⊥ b)", "relative_intensity": 50, "raman_active": false, "kinetic_energy": "O 72%"}, {"frequency_cm-1": 409, "symmetry": "Au (∥ b)", "relative_intensity": 0, "raman_active": false, "kinetic_energy": "O 61%, Mg 23%, Rh 16%"}, {"frequency_cm-1": 429, "symmetry": "Bu (⊥ b)", "relative_intensity": 20, "raman_active": false, "kinetic_energy": "O 93%"}, {"frequency_cm-1": 447, "symmetry": "Bg", "relative_intensity": null, "raman_active": true, "kinetic_energy": "O 100%"}, {"frequency_cm-1": 467, "symmetry": "Au (∥ b)", "relative_intensity": 1, "raman_active": false, "kinetic_energy": "O 71%, Mg 27%", "motion": "stretches Mg–O"}, {"frequency_cm-1": 505, "symmetry": "Ag", "relative_intensity": null, "raman_active": true, "kinetic_energy": "O 100%", "motion": "stretches Rh–O"}, {"frequency_cm-1": 535, "symmetry": "Bg", "relative_intensity": null, "raman_active": true, "kinetic_energy": "O 100%", "motion": "stretches Rh–O"}, {"frequency_cm-1": 548, "symmetry": "Ag", "relative_intensity": null, "raman_active": true, "kinetic_energy": "O 100%", "motion": "stretches Rh–O"}, {"frequency_cm-1": 562, "symmetry": "Bu (⊥ b)", "relative_intensity": 2, "raman_active": false, "kinetic_energy": "O 85%", "motion": "stretches Rh–O"}, {"frequency_cm-1": 563, "symmetry": "Au (∥ b)", "relative_intensity": 100, "raman_active": false, "kinetic_energy": "O 85%", "motion": "stretches Rh–O"}, {"frequency_cm-1": 575, "symmetry": "Bu (⊥ b)", "relative_intensity": 75, "raman_active": false, "kinetic_energy": "O 86%", "motion": "stretches Rh–O and Mg–O"}, {"frequency_cm-1": 576, "symmetry": "Au (∥ b)", "relative_intensity": 0, "raman_active": false, "kinetic_energy": "O 84%", "motion": "stretches Rh–O"}, {"frequency_cm-1": 588, "symmetry": "Bu (⊥ b)", "relative_intensity": 87, "raman_active": false, "kinetic_energy": "O 87%", "motion": "stretches Rh–O and Mg–O"}, {"frequency_cm-1": 605, "symmetry": "Au (∥ b)", "relative_intensity": 3, "raman_active": false, "kinetic_energy": "O 85%", "motion": "stretches Rh–O"}, {"frequency_cm-1": 610, "symmetry": "Bg", "relative_intensity": null, "raman_active": true, "kinetic_energy": "O 99%", "motion": "stretches Rh–O"}, {"frequency_cm-1": 633, "symmetry": "Bg", "relative_intensity": null, "raman_active": true, "kinetic_energy": "O 100%", "motion": "stretches Rh–O and Mg–O"}, {"frequency_cm-1": 665, "symmetry": "Ag", "relative_intensity": null, "raman_active": true, "kinetic_energy": "O 100%", "motion": "stretches Rh–O and Mg–O"}]}, "ground_state": {"method": "r²SCAN", "program": "dft", "energy_above_hull_meV_per_atom": 0, "magnetic_order": "ferromagnetic", "kind_of_order_is_decided_in_this_method": false}, "notes_on_the_results": {"notes": ["In r²SCAN the gap is under 0.3 eV, so the crystal was relaxed again in PBEsol+U, with a U of 3.5 eV on Rh. These results are for that crystal, and the structure that is given is the one from which it began. The new cell is 1.3% smaller, and its gap on the k-mesh is 0.52 eV.", "The second strongest line, at 588 cm⁻¹, is 87% as strong as the strongest, so a small error could make them change places.", "The Born charges, as means over directions and each element's atoms, are 4.28 for La, 2.66 for Mg, 3.40 for Rh and −2.44 for O. A line's dipole needn't follow from the mean Born charges, since their principal values run from 1.86 to 4.44 for Rh and from −3.41 to −1.79 for O.", "The remaining notes are on the crystal's structure and ground state.", "The magnetic order is undecided, since the lowest states are too close to rank with confidence.", "The gap depends on the order: in r²SCAN and on the same k-points, another state, with opposed spins and no net moment, has a gap of 0.28 eV.", "Without a U, the gap in r²SCAN of a compound with moments on an open d shell can be several times too narrow.", "The ground state leaves out spin–orbit coupling, which is strong on Rh, and can change or remove the moments, and with them the order and any gap."]}, "run_times": {"this_property": ["PBEsol+U single point, 4 runs (20 atoms, spin-polarised): from 9 s (24 k-points, light settings) to 26 s (36 k-points) on 4 vCPUs (AMD EPYC), summing to 64 s.", "PBEsol+U single point, 2 runs (20 atoms, spin-polarised): 20 s (150 k-points) and 21 s (192 k-points) on 16 vCPUs (AMD EPYC).", "PBEsol+U search for the lowest filling of the orbitals, 2 runs (20 atoms, 12 k-points, spin-polarised, light settings): 14 s to 2.4 min each on 4 vCPUs (AMD EPYC).", "PBEsol+U relaxation (20 atoms, 72 k-points, spin-polarised, 6 steps): 29 s on 16 vCPUs (AMD EPYC).", "PBEsol+U single point with band energies, 2 runs (20 atoms, 150 k-points, spin-polarised): 27 s (bands at 60 k-points) and 32 s (bands at 167 k-points) on 16 vCPUs (AMD EPYC).", "PBEsol+U DFPT Γ-point phonons, permittivity and Born charges with their ground state (20 atoms, 150 k-points, 600-point k-mesh for the field's response in a reduced basis, spin-polarised): 32 min on 32 vCPUs (AMD EPYC).", "Together these used 18 vCPU-hours."]}}